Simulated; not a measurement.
{"formula": "PdCuAuAl", "space_group": "F-43m", "property": "plasma frequency and Fermi velocity", "method": {"name": "r²SCAN", "program": "The DFT code and BoltzTraP2 26.3.1", "known_error": "In our tests on 28 metals, its plasma frequencies missed the measured ones by 13% in the median and were mostly too high, most of all in the magnets Fe and FeSn, at 1.7 and 2.6 times the measured."}, "notes": ["BoltzTraP2 interpolated the bands from 288 irreducible k-points. The sums over the Fermi surface are at 300 K, without spin–orbit coupling. The plasma frequency is Drude's, unscreened. All electrons are taken to have one mean free path λ, which isn't calculated. Correlations that make electrons heavier are left out."], "values": {"plasma_frequency_eV": 8.66, "rms_fermi_velocity_1e5_m_per_s": 11.6, "resistivity_times_mean_free_path_1e-16_ohm_m2": 7.6}, "structure": {"cell": {"a": 6.118}, "sites": [["Pd", "4a", 0, 0, 0], ["Cu", "4c", 0.25, 0.25, 0.25], ["Au", "4b", 0.5, 0.5, 0.5], ["Al", "4d", 0.75, 0.75, 0.75]], "relaxed_in": "r²SCAN", "starting_structure": "a calculated one from the Alexandria database"}, "ground_state": {"method": "r²SCAN", "program": "dft", "energy_above_hull_meV_per_atom": 38, "magnetic_order": "none"}, "notes_on_the_results": {"notes": ["On their own k-mesh, these sums have 0.31 states per eV and atom at the Fermi level.", "The remaining notes are on the crystal's structure and ground state.", "The crystal's relaxation began in space group I-4m2 with 4 atoms in the primitive cell, and ended within 0.03 Å of the higher symmetry of space group F-43m."]}, "run_times": {"this_property": ["r²SCAN single point with band energies, 3 runs (4 atoms, 9×9×9 k-mesh): from 11 s (bands at 126 k-points) to 15 s (bands at 320 k-points) on 4 vCPUs (AMD EPYC), summing to 38 s.", "BoltzTraP2, band interpolation and Boltzmann transport, 2 runs (4 atoms, 3 bands): 8 s (126 irreducible k-points) and 9 s (288 irreducible k-points) on 4 vCPUs (AMD EPYC).", "Together these used 3.7 vCPU-minutes."]}}